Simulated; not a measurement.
{"formula": "Ca5Sn2As6", "space_group": "Pbam", "property": "point defect", "of": {"defect": "O on As's site", "site": ["As", "4h", 0.0674, 0.3877, 0.5]}, "method": {"name": "r²SCAN+rVV10 supercell at one k-point, searched from several starting structures in PBEsol, corrected for its size, and set against HSE06's band edges", "program": "VASP 6.6.1, with our DFT code for the band edges and the permittivity, and pydefect 0.10.1 for the correction"}, "notes": ["Charges from +1 to −1 were calculated, in a supercell of 78 atoms whose images lie 11.8 Å apart. There, at one mean-value k-point, away from Γ, VASP relaxed 13 defect structures with PBEsol, and then, with r²SCAN+rVV10, the best at each charge that the defect held. A relaxation stops, often at its first step in the second functional, once it is predicted to gain under 4 meV more in the first or 8 meV in the second, and that gain is counted. One that runs out of steps may have up to 50 meV left. The size correction (after Kumagai and Oba) uses a static permittivity of 18 to 21 by axis. Of three sites it is on the one that is lowest at a charge of +1, by 0.63 and 1.09 eV in PBEsol. Its other charges were started only there, and on another site its levels may differ.", "O₂ is taken as no richer than at 1000 K and 1 bar, and all else is at 0 K.", "Only the nearest neighbours are listed, so longer bonds may be left out."], "caution": "The crystal's structure or ground state is in some doubt; see the notes after the results.", "values": {"host_band_gap_eV": 0.8, "stable_charges": [1, -1], "transition_levels": [{"charges": "+1/-1", "above_valence_band_eV": 0.63, "below_conduction_band_eV": 0.17}], "formation_energy_with_fermi_level_at_valence_band_top_eV": {"+1": 1.01, "-1": 2.27}, "formation_energy_with_fermi_level_in_mid_gap_eV": 1.41, "growth_for_these_energies": {"favours_the_defect": "most", "chemical_potentials_from_elements_at_0_K_eV": {"O": -4.43, "As": -0.52}, "in_equilibrium_with": ["solid CaSn₂As₂ (structure by analogy)", "solid CaO from the Materials Project"]}}, "structure": {"cell": {"a": 11.806, "b": 13.577, "c": 4.124}, "sites": [["Ca", "2a", 0, 0, 0], ["Ca", "4g", 0.1234, 0.2396, 0], ["Ca", "4g", 0.128, 0.5656, 0], ["Sn", "4h", 0.2141, 0.8927, 0.5], ["As", "4g", 0.1259, 0.7982, 0], ["As", "4h", 0.0674, 0.3877, 0.5], ["As", "4h", 0.1693, 0.0808, 0.5]], "relaxed_in": "r²SCAN+rVV10", "starting_structure": "a calculated one from the Materials Project"}, "ground_state": {"method": "r²SCAN+rVV10", "program": "our DFT code", "energy_above_hull_meV_per_atom": 0, "magnetic_order": "none"}, "notes_on_the_results": {"notes": ["Aligned by the mean electrostatic potential, HSE06's valence-band top lies 0.14 eV below r²SCAN+rVV10's, and its conduction-band bottom 0.13 eV above r²SCAN+rVV10's, whose gap is 0.53 eV with the supercell's settings. These values leave out spin–orbit coupling, which hardly changes the ground state's gap. Unless it is said below, a deep level stays put while those edges move, so its depth changes by that edge's shift.", "The level (+1/−1) takes more than one electron at once (negative U), and there the charge 0 lies 0.16 eV higher by a hydrogen-like estimate.", "At a charge of +1, it has 1 Sn at 2.04 Å and 2 Ca at 2.22 Å, where As had 1 Sn at 2.58 Å and 6 Ca at 2.96 to 3.26 Å (of which 4 Ca are now 4.00 to 4.14 Å away), and lies 1.1 Å off the site. At a charge of −1, it has 4 Ca at 2.32 to 2.43 Å, where As had 1 Sn at 2.58 Å and 6 Ca at 2.96 to 3.26 Å (of which 2 Ca are now 4.32 Å away and 1 Sn is now 3.43 Å away), and lies 1.2 Å off the site.", "The remaining notes are on the crystal's structure and ground state.", "At its size, the gap in r²SCAN+rVV10 is typically 20 to 40% too narrow, by our tests, and can be under half the real one."], "on_the_method": {"known_error": "Twenty donors' levels were 0.15 eV from measured ones on average, but the seven deeper than 0.1 eV were 0.4 off and the worst 1.4; formation energies were 0.5 eV off for Schottky and Frenkel pairs, nearly all in halides, and a like calculation of neutral oxygen vacancies was 0.8 eV off."}}, "run_times": {"this_property": ["Our DFT code, r²SCAN single point (26 atoms, 20 k-points): 49 s on 4 vCPUs (AMD EPYC).", "Our DFT code, r²SCAN single point (26 atoms, 72 k-points): 22 s on 16 vCPUs (AMD EPYC).", "Our DFT code, r²SCAN single point with band energies, 2 runs (26 atoms, 40 k-points): 20 s (bands at 21 k-points) and 45 s (bands at 75 k-points) on 16 vCPUs (AMD EPYC).", "Our DFT code, HSE06 single point with band energies (26 atoms, 24 k-points, bands at 7 k-points): 7.2 min on 32 vCPUs (AMD EPYC).", "Our DFT code, r²SCAN single point with band energies (26 atoms, 32 k-points, bands at 4 k-points): 47 s on 4 vCPUs (AMD EPYC).", "Our DFT code, r²SCAN DFPT Γ-point phonons, permittivity and Born charges with their ground state (26 atoms, 72 k-points, further k-points of its own for the field's response): 9.7 min on 16 vCPUs (AMD EPYC).", "pydefect, finite-size charge corrections, 12 runs: 2 to 3 s each on 4 vCPUs (AMD EPYC), summing to 26 s.", "Its runs, timed or not, include those on the perfect crystal, and any on an element, but not those behind its hull of competing phases."]}}